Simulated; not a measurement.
{"step": "AlH(CH3)2I* + TiI3* → Al(CH3)2I* + TiHI3*", "face": "γ-TiAl(110)", "about": "Part of a network of reactions for the thermal atomic layer deposition of TiAl on itself. The slab was cut from the crystal at rev-vdW-DF2's lattice (a = 2.808, c = 4.064 Å), and is 8.4 Å thick, with its lowest 57% of atoms held and Al outermost. Its indices are those of the usual four-atom cell, whose a is √2 times that one. In rev-vdW-DF2 it had the lowest surface energy, by only 1 to 3%, of 8 endings of 5 low-index faces that aren't polar, each in its smallest cell, at chemical potentials midway between those of the film's equilibria with its two neighbouring solids. In rev-vdW-DF2's tests of this slab with Cl, CO and an adatom, a finer k-mesh than the energies' moved an energy of adsorption by up to 0.02 eV (1.3%), a wider cell (where the site was the same) by 0.02 eV (1.4%), and more held layers by 0.09 eV (6.0%), where the percentages are of those energies' mean size. The film is taken to be this form of the crystal, though it may grow in another, or be amorphous. The clean slab has no moment in rev-vdW-DF2, but r²SCAN+rVV10 has a magnetic state that is 5 meV an atom lower, which isn't used.", "method": "Plane-wave PAW DFT in our DFT code. rev-vdW-DF2 made the structures and vibrations, from starts that learned potentials proposed, and r²SCAN+rVV10, optB88-vdW and RPBE are single points on those structures. optB88-vdW is close kin to rev-vdW-DF2, so their agreement shows little, and RPBE has no dispersion, so it binds large fragments too weakly. A star marks what is adsorbed. Each fragment is alone in its cell on a clean face, where a film that grows is crowded and rough. Energies are electronic, with no zero-point energy unless they say so. The slab is Al48Ti36, with its lowest 48 atoms held, in a cell of 1.37 nm² by 27.5 Å, with a dipole correction. Its k-mesh is 2×2 shifted for structures and 3×3 for energies, which are extrapolated from a Gaussian smearing of 0.2 eV. Each energy had a search for lower electronic states. rev-vdW-DF2's also tested for a magnet, and the other methods have spin only where it found one. Reactants and products are each at their lowest found, and apart, from runs that aren't among those timed here.", "search": "The learned potential PET-MAD began 36 scans and 80 guesses with the bonds half made, and refined the lowest.", "known_errors": ["Against 9 binding energies of H, O and small molecules on Ru, Rh and Ir, derived from measurements, the mean absolute error was 0.33 eV (29% of the mean size) in rev-vdW-DF2, 0.49 (43%) in r²SCAN+rVV10, 0.33 (29%) in optB88-vdW and 0.29 (25%) in RPBE. In rev-vdW-DF2, all of them were too strong. RPBE's error is mostly that of NH₃ and two alkanes, which it binds too weakly or not at all. In rev-vdW-DF2, 7 differences between them of over 0.2 eV (0.61 on average) were 25% off, and 100% had the right sign. So rev-vdW-DF2 missed our pass mark (0.2 eV and 25%, with differences under 50% off and 85% right in sign). Trends between faces are barely tested. No measured case had a halogen, a precursor or a large ligand, or was on Mo or a compound.", "In all 26 whole reactions that were checked against tabulated enthalpies (of metal halides, carbonyls and RuO₄), all four methods put the way from the gaseous precursor to the film too far uphill, by a mean 1.6 to 1.9 eV a molecule (47% to 57% of the mean size). Their spread doesn't show this error, and how it's shared among the steps is unknown.", "A random 162 steps were searched again on PET-MAD alone, about three times as hard and from another seed. In rev-vdW-DF2 its top was over 0.1 eV lower (about 14% of a typical barrier) in 24, and that much higher in 11. Only 10 of the lower ones were converged saddles that lead to the products, and those were at most 0.5 eV lower.", "As a test of the program alone, VASP made r²SCAN+rVV10 single points on the same structures for 1099 steps of smaller fragments without spin. Its barriers differed from our DFT code's by a mean 0.004 eV (0.6% of their mean size), and by at most 0.03."], "outcome": "Its barrier is unknown, which doesn't show that the step is slow. The search with the potential found no path from these reactants to these products.", "notes": ["Al(CH3)2I* has no energy, as it relaxed to Al(CH3)* + CH3* + I*."], "run_times": ["a search for a fragment's poses with the learned potential PET-MAD (95 atoms): 1,141 s on 16 vCPUs (AMD EPYC).", "a search for a step's saddles with the learned potential PET-MAD (99 atoms): 3,470 s on 16 vCPUs (AMD EPYC)."]}